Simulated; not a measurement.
{"formula": "Ca2PtAu3Ge4", "space_group": "P-4m2", "property": "relaxed structure and formation energy", "method": {"name": "r²SCAN", "program": "our DFT code", "known_error": "On alloys and other crystals with few anions or none in our tests, it missed measured formation enthalpies by 0.05 eV per atom and volumes by 1.5% on average. Its competing phases and elements may have used any of our builds. Put on one zero, their energies agreed within 0.13 meV per atom in nine of ten, but about one magnetic run in fifty ended in another state."}, "notes": ["A learned potential took the relaxation's first steps, and DFT finished it. No distortion of lower symmetry was looked for, except any that an order of spins or orbitals brings, so the crystal may be unstable against one.", "The values with spin–orbit coupling rest on a further run, with no atom moved. All the others leave it out. In our tests on six compounds, our DFT code and VASP differed by 0.01 eV per atom on average in the coupling's effect on the formation energy.", "The hull is built from a list of measured and predicted phases of these elements, in the same method. Most of those were relaxed by a learned potential and then loosely by DFT, which in a few left the potential's cell as it was.", "In our tests the cohesive energies of 22 transition metals missed by 0.4 eV per atom on average, and a compound carries its elements' errors in proportion.", "The states at the Fermi level are averaged over about 0.1 eV.", "A label such as Au1 counts that element's sites, in the structure's order.", "The formation energy is relative to fcc Ca, fcc Pt, fcc Au and diamond Ge.", "Our list of phases has no other structure of this formula, so none was compared."], "values": {"formation_energy_eV_per_atom": -0.518, "energy_above_hull_meV_per_atom": 69, "cohesive_energy_eV_per_atom": 4.08, "band_gap_eV": 0.0, "states_at_fermi_level_per_eV_per_atom": 0.43, "unenhanced_sommerfeld_coefficient_mJ_per_K2_per_mol_of_atoms": 1.01, "density_g_per_cm3": 9.51, "volume_Å3_per_atom": 20.19, "magnetic_order": "none", "formation_energy_with_spin_orbit_eV_per_atom": -0.528, "band_gap_with_spin_orbit_eV": 0.0, "states_at_fermi_level_with_spin_orbit_per_eV_per_atom": 0.44, "dimensions_of_bonding": 3, "is_polar": false, "nearest_neighbours_Å": {"Au–Ge": 2.49, "Pt–Ge": 2.56, "Ca–Ge": 3.33}, "neighbours": {"Ca": "8 Ge (4 at 3.33 and 4 at 3.50 Å), 6 Au (4 at 3.34 and 2 at 3.35 Å) and 2 Pt at 3.35 Å [1 more Ge at 3.86 Å]", "Pt": "4 Ge at 2.56 Å, 4 Au at 3.09 Å and 4 Ca at 3.35 Å", "Au1": "4 Ge at 2.56 Å, 4 Pt at 3.09 Å and 4 Ca at 3.35 Å", "Au2": "5 Ge (1 at 2.49 and 4 at 2.63 Å) and 4 Ca at 3.34 Å", "Ge1 and Ge2": "4 Au at 2.63 Å, 4 Ge at 3.09 Å and 4 Ca at 3.50 Å [distorted cuboctahedron]", "Ge3": "3 Au (1 at 2.49 and 2 at 2.56 Å), 2 Pt at 2.56 Å and 4 Ca at 3.33 Å [1 more Ca at 3.86 Å]"}, "lowest_mixture_of_other_formulas": [{"formula": "CaAuGe", "space_group": "Pnma", "share_of_atoms": 0.45, "formation_energy_eV_per_atom": -0.788, "structure_is_from": "the Materials Project"}, {"formula": "Pt2Ge3", "space_group": "Pnma", "share_of_atoms": 0.25, "formation_energy_eV_per_atom": -0.408, "structure_is_from": "the Materials Project"}, {"formula": "Ca3Au9Ge2", "space_group": "Pnnm", "share_of_atoms": 0.233, "formation_energy_eV_per_atom": -0.557, "structure_is_from": "the Materials Project"}, {"formula": "Ge", "share_of_atoms": 0.067}], "energy_above_that_mixture_meV_per_atom": 69}, "structure": {"cell": {"a": 4.376, "c": 10.544}, "sites": [["Ca", "2g", 0, 0.5, 0.2408], ["Pt", "1a", 0, 0, 0], ["Au", "1b", 0.5, 0.5, 0], ["Au", "2g", 0, 0.5, 0.6388], ["Ge", "1c", 0.5, 0.5, 0.5], ["Ge", "1d", 0, 0, 0.5], ["Ge", "2g", 0, 0.5, 0.8746]], "relaxed_in": "r²SCAN", "before_relaxation": {"source": "a calculated one from the Alexandria database", "space_group": "P-4m2", "cell": {"a": 4.359, "c": 10.954}, "sites": [["Ca", "2g", 0, 0.5, 0.2367], ["Pt", "1a", 0, 0, 0], ["Au", "1b", 0.5, 0.5, 0], ["Au", "2g", 0, 0.5, 0.644], ["Ge", "1c", 0.5, 0.5, 0.5], ["Ge", "1d", 0, 0, 0.5], ["Ge", "2g", 0, 0.5, 0.8736]]}}, "notes_on_the_results": {"notes": ["No lower state came from starting with parallel spins."]}, "run_times": {"relaxation_and_ground_state": ["The learned potential PET-MAD, first guess at the structure, which DFT may not use (10 atoms): 11 s on 4 vCPUs (Intel Xeon).", "Our DFT code, r²SCAN single point, 5 runs (10 atoms): from 12 s (192 k-points, light settings) to 26 s (432 k-points) on 4 vCPUs (AMD EPYC), summing to 1.7 min.", "Our DFT code, r²SCAN relaxation (10 atoms, 196 k-points, 5 steps): 8 s on 16 vCPUs (AMD EPYC).", "Our DFT code, r²SCAN single point with band energies (10 atoms, 256 k-points, bands at 115 k-points): 18 s on 16 vCPUs (AMD EPYC).", "Our DFT code, r²SCAN single point with density of states (10 atoms, 147 k-points, 1,176-point k-mesh for the density of states): 16 s on 16 vCPUs (AMD EPYC).", "Our DFT code, r²SCAN+SOC single point with density of states (10 atoms, 147 k-points, 1,176-point k-mesh for the density of states): 43 s on 16 vCPUs (AMD EPYC).", "Together these used 30 vCPU-minutes."]}}